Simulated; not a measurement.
{"formula": "Sr3Fe2ZrO9", "space_group": "P-3m1", "property": "phonon spectrum", "method": {"name": "harmonic phonons by finite displacements in r²SCAN+U", "program": "Our DFT code for the forces and phonopy 4.13 for the interpolation, with our own scripts for the force constants and sums", "known_error": "In our tests of r²SCAN, 11 of 136 crystals with a measured structure had an imaginary mode, and in 7 crystals whose lowest mode was at 20i to 73i cm⁻¹, VASP's lay within 9 cm⁻¹ of it."}, "notes": ["The force constants are from frozen waves at 4 distinct wavevectors, on a superlattice that is at least 11 Å across.", "The electrons are smeared by 0.15 eV, which weakens any anomaly that comes from the Fermi surface.", "The zone's boundary is listed only where a wave doubles the cell.", "r²SCAN can invent an imaginary mode in a magnetic metal: in our test it gave a stable ferromagnet (hcp Co) a large one, in two programs.", "The k-points can move a metal's low modes far: in our tests a denser mesh raised one by half in one metal, and made a large imaginary one real in another.", "The dispersion's lines are in the reciprocal axes of the conventional cell, and run from Γ up to the wave that doubles the primitive cell. A point with * is interpolated, which is least sure for the lowest branches, and can make a real mode imaginary.", "A negative frequency is an imaginary one.", "The remaining notes are on the crystal's structure and ground state.", "r²SCAN+U can choose the wrong magnetic order, or give one to a crystal that really has none."], "caution": "Some of these results are doubtful; see the notes after them.", "structure": {"cell": {"a": 5.574, "c": 6.845}, "sites": [["Sr", "1a", 0, 0, 0], ["Sr", "2d", "1/3", "2/3", 0.3203], ["Fe", "2d", "1/3", "2/3", 0.8379], ["Zr", "1b", 0, 0, 0.5], ["O", "3e", 0.5, 0, 0], ["O", "6i", 0.1719, 0.8281, 0.6766]], "relaxed_in": "r²SCAN+U (U = 2.5 eV on Fe)", "starting_structure": "a calculated one from the Alexandria database"}, "values": {"has_imaginary_modes": true, "most_imaginary_frequency_cm-1": -86, "most_imaginary_at": "A", "highest_frequency_cm-1": 815, "optical_frequencies_at_gamma_cm-1": [98, 98, 98, 104, 104, 105, 109, 110, 116, 116, 127, 127, 136, 136, 140, 154, 234, 234, 249, 258, 258, 263, 295, 295, 313, 324, 330, 330, 355, 355, 384, 384, 386, 386, 419, 427, 564, 564, 565, 565, 568, 813], "frequencies_at_zone_boundary_cm-1": {"A": [-86, -83, -83, 78, 78, 83, 83, 110, 114, 128, 128, 140, 142, 142, 149, 149, 182, 190, 205, 233, 253, 253, 261, 261, 303, 303, 307, 307, 316, 349, 361, 361, 381, 381, 391, 403, 403, 405, 456, 538, 538, 585, 585, 620, 811], "M": [-41, 89, 90, 97, 98, 108, 109, 113, 121, 123, 145, 155, 160, 181, 182, 186, 211, 220, 233, 249, 254, 254, 266, 284, 290, 299, 305, 309, 321, 325, 340, 352, 386, 395, 399, 401, 430, 448, 454, 531, 536, 582, 583, 611, 787], "L": [84, 91, 95, 97, 108, 108, 110, 118, 123, 130, 145, 145, 157, 163, 171, 186, 194, 218, 249, 257, 262, 263, 279, 280, 284, 299, 307, 314, 315, 318, 327, 349, 377, 379, 402, 403, 434, 442, 455, 549, 556, 557, 572, 609, 789]}, "dispersion_cm-1": {"(ζ, 0, 0)": {"ζ = 0": [0, 0, 0, 98, 98, 98, 104, 104, 105, 109, 110, 116, 116, 127, 127, 136, 136, 140, 154, 234, 234, 249, 258, 258, 263, 295, 295, 313, 324, 330, 330, 355, 355, 384, 384, 386, 386, 419, 427, 564, 564, 565, 565, 568, 813], "ζ = 1/4*": [42, 57, 63, 99, 107, 112, 114, 116, 117, 119, 132, 137, 144, 149, 150, 166, 183, 183, 239, 239, 250, 258, 269, 273, 281, 282, 290, 302, 314, 321, 345, 360, 374, 375, 390, 397, 407, 429, 439, 539, 540, 571, 581, 602, 795], "ζ = 1/2": [-41, 89, 90, 97, 98, 108, 109, 113, 121, 123, 145, 155, 160, 181, 182, 186, 211, 220, 233, 249, 254, 254, 266, 284, 290, 299, 305, 309, 321, 325, 340, 352, 386, 395, 399, 401, 430, 448, 454, 531, 536, 582, 583, 611, 787]}, "(ζ, ζ, 0)": {"ζ = 0": [0, 0, 0, 98, 98, 98, 104, 104, 105, 109, 110, 116, 116, 127, 127, 136, 136, 140, 154, 234, 234, 249, 258, 258, 263, 295, 295, 313, 324, 330, 330, 355, 355, 384, 384, 386, 386, 419, 427, 564, 564, 565, 565, 568, 813], "ζ = 1/3*": [90, 90, 95, 95, 101, 107, 119, 121, 121, 124, 128, 128, 170, 170, 172, 227, 231, 231, 232, 237, 237, 267, 275, 275, 278, 294, 294, 311, 343, 343, 354, 359, 359, 388, 388, 402, 433, 454, 454, 531, 531, 555, 616, 616, 796], "ζ = 1/2": [-41, 89, 90, 97, 98, 108, 109, 113, 121, 123, 145, 155, 160, 181, 182, 186, 211, 220, 233, 249, 254, 254, 266, 284, 290, 299, 305, 309, 321, 325, 340, 352, 386, 395, 399, 401, 430, 448, 454, 531, 536, 582, 583, 611, 787]}, "(0, 0, ζ)": {"ζ = 0": [0, 0, 0, 98, 98, 98, 104, 104, 105, 109, 110, 116, 116, 127, 127, 136, 136, 140, 154, 234, 234, 249, 258, 258, 263, 295, 295, 313, 324, 330, 330, 355, 355, 384, 384, 386, 386, 419, 427, 564, 564, 565, 565, 568, 813], "ζ = 1/4*": [-49, -20, -20, 48, 48, 85, 100, 100, 110, 123, 125, 125, 135, 135, 143, 143, 154, 164, 238, 241, 241, 243, 272, 272, 280, 281, 281, 314, 329, 329, 358, 358, 364, 378, 378, 397, 397, 408, 438, 547, 547, 579, 579, 590, 815], "ζ = 1/2": [-86, -83, -83, 78, 78, 83, 83, 110, 114, 128, 128, 140, 142, 142, 149, 149, 182, 190, 205, 233, 253, 253, 261, 261, 303, 303, 307, 307, 316, 349, 361, 361, 381, 381, 391, 403, 403, 405, 456, 538, 538, 585, 585, 620, 811]}}, "density_of_states": {"bin_width_cm-1": 50, "percent_of_modes": [1, 9, 18, 9, 8, 13, 12, 9, 7, 1, 4, 5, 2, 0, 0, 2, 1], "percent_imaginary": 0.7}, "mean_frequency_cm-1": null, "zero_point_energy_meV_per_atom": null, "vibrational_entropy_J_per_K_mol_atoms": null, "isochoric_heat_capacity_J_per_K_mol_atoms": null}, "ground_state": {"method": "r²SCAN+U", "program": "our DFT code", "energy_above_hull_meV_per_atom": 29, "magnetic_order": "ferromagnetic"}, "notes_on_the_results": {"notes": ["The imaginary modes weren't calculated again with more k-points, although too few can make one where the bands are steep.", "There are imaginary modes at 2 of the 4 wavevectors that were calculated. The lowest calculated mode is 86i cm⁻¹ at A. It has 100% of its kinetic energy on O, and moves the atoms mostly perpendicular to c. O moves furthest. So the crystal, as calculated, would distort at 0 K, unless zero-point motion prevents it. Heat can make such a structure stable, which harmonic phonons can't show.", "The sums over the modes don't count as values, since they need every mode to be real. With every imaginary mode, which is 0.7% of all, taken as a real one of the same size, the sums over the zone give a mean frequency of 287 cm⁻¹, a zero-point energy of 53.3 meV per atom, and at 298 K an entropy of 23.9 and a heat capacity of 20.8 J/(K·mol of atoms). The lowest gap in the spectrum runs from 456 to 530 cm⁻¹.", "It's calculated as a metal, without LO–TO splitting, so if the real crystal has a gap, the top of each band of modes may be too low.", "The forces are those of its calculated ferromagnetic order at 0 K.", "The remaining notes are on the crystal's structure and ground state.", "The Fe ions lie on a symmetry axis and, by a rough count from the net moment, may have their d level partly filled, and no run started from a Jahn–Teller distortion that alternates from ion to ion. So r²SCAN+U could have missed a gap that needs such a distortion, or an order of the orbitals or charges.", "The crystal comes out as a metal with its U, which suits insulators: a U favours moments, and an order of charges or orbitals that would open a gap can be missed."]}, "run_times": {"this_property": ["Our DFT code, r²SCAN+U single point, 57 runs (spin-polarised): from 16 s (15 atoms, 288 k-points) to 4.3 min (30 atoms, 144 k-points) on 16 vCPUs, summing to 71 min.", "phonopy, phonon spectrum and thermal properties from given force constants (15 atoms): 2 s on 4 vCPUs (AMD EPYC).", "phonopy, phonon density of states from given force constants (15 atoms): 2 s on 4 vCPUs (AMD EPYC).", "phonopy, phonon dispersion from given force constants (15 atoms): 2 s on 4 vCPUs (AMD EPYC).", "Together these used 19 vCPU-hours."]}}